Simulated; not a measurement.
{"step": "RuCl3* → RuCl2* + Cl*", "face": "RuAl(100)", "about": "Part of a network of reactions for the thermal atomic layer deposition of RuAl on itself. The slab was cut from the crystal at rev-vdW-DF2's lattice (a = 2.993 Å), and is 8.8 Å thick, with its lowest 57% of atoms held and Al outermost. In rev-vdW-DF2 it had the lowest surface energy of 8 endings of 5 low-index faces that aren't polar, each in its smallest cell, at chemical potentials midway between those of the film's equilibria with its two neighbouring solids. In rev-vdW-DF2's tests of this slab with Cl, CO and an adatom, a finer k-mesh than the energies' moved an energy of adsorption by up to 0.02 eV (0.9%), a wider cell (where the site was the same) by 0.02 eV (0.9%), and more held layers by 0.02 eV (1.2%), where the percentages are of those energies' mean size.", "method": "Plane-wave PAW DFT in our DFT code. rev-vdW-DF2 made the structures and vibrations, from starts that learned potentials proposed, and r²SCAN+rVV10, optB88-vdW and RPBE are single points on those structures. optB88-vdW is close kin to rev-vdW-DF2, so their agreement shows little, and RPBE has no dispersion, so it binds large fragments too weakly. A star marks what is adsorbed. Each fragment is alone in its cell on a clean face, where a film that grows is crowded and rough. Energies are electronic, with no zero-point energy unless they say so. The slab is Al48Ru36, with its lowest 48 atoms held, in a cell of 1.07 nm² by 25 Å, with a dipole correction. Its k-mesh is 2×2 shifted for structures and 3×3 for energies, which are extrapolated from a Gaussian smearing of 0.2 eV. Each energy had a search for lower electronic states. rev-vdW-DF2's also tested for a magnet, and the other methods have spin only where it found one. Wavenumbers are with the slab held still, so by the reduced mass the stretch of a bond to one of its atoms is too low, by up to about half where that atom is much the lighter. Reactants and products are each at their lowest found, and apart, from runs that aren't among those timed here. Atoms count as bonded within 1.22 times the sum of their covalent radii plus 0.1 Å, and hollows of different stacking aren't told apart.", "search": "The learned potential PET-MAD began 18 scans and 40 guesses with the bonds half made, and refined the lowest, which it also tried at 24 other places. Another learned potential climbed from 32 copies of the lowest tops. DFT tried 1 of the lowest paths, and a lower one may exist. Moves between sites and conformers are taken to be faster than the step. One calculator jumped between all these structures, which is the likely cause of any warning on its trajectory's energy.", "known_errors": ["Against 15 barriers of small molecules on Ru, Rh, Ir and NiAl, derived from measurements (three are those of functionals that match molecular beams, one of them RPBE), the mean absolute error was 0.41 eV (46% of the mean size) in rev-vdW-DF2, 0.50 (55%) in r²SCAN+rVV10, 0.35 (39%) in optB88-vdW and 0.16 (18%) in RPBE. On average rev-vdW-DF2 put the 7 from the gas 0.56 eV (77%) too low, the 5 splittings on the surface 0.29 eV (31%) too low and the 3 recombinations 0.28 eV (22%) too high. In rev-vdW-DF2, 29 differences between them of over 0.2 eV (0.87 on average) were 58% off, and 86% had the right sign. So rev-vdW-DF2 missed our pass mark (0.2 eV and 25%, with differences under 50% off and 85% right in sign). RPBE met it. Trends between faces are barely tested. No measured case had a halogen, a precursor or a large ligand, or was on Mo or a silicide.", "In all 26 whole reactions that were checked against tabulated enthalpies (of metal halides, carbonyls and RuO₄), all four methods put the way from the gaseous precursor to the film too far uphill, by a mean 1.6 to 1.9 eV a molecule (47% to 57% of the mean size). Their spread doesn't show this error, and how it's shared among the steps is unknown.", "A random 162 steps were searched again on PET-MAD alone, about three times as hard and from another seed. In rev-vdW-DF2 its top was over 0.1 eV lower (about 14% of a typical barrier) in 24, and that much higher in 11. Only 10 of the lower ones were converged saddles that lead to the products, and those were at most 0.5 eV lower.", "As a test of the program alone, VASP made r²SCAN+rVV10 single points on the same structures for 1099 steps of smaller fragments without spin. Its barriers differed from our DFT code's by a mean 0.004 eV (0.6% of their mean size), and by at most 0.03."], "outcome": "The top is a saddle that was converged on DFT's forces, with a negative curvature along its mode. DFT relaxations from its two sides gave the structures before and after it. Those could stop at 0.05 eV/Å, so either may be a shelf and no true minimum. The Ru–Cl distance is already 2.97 Å in the minimum before this saddle, as such a bond is stretched in the reactant too.", "top_above_the_reactants_eV": {"rev-vdW-DF2": 0.01, "r²SCAN+rVV10": 0.05, "optB88-vdW": 0.01, "RPBE": -0.01, "range": "0.06 eV, of values near zero (0.04 eV without RPBE)"}, "reaction_energy_eV": {"rev-vdW-DF2": -0.58, "r²SCAN+rVV10": -0.52, "optB88-vdW": -0.6, "RPBE": -0.74, "range": "0.22 eV, 36% of their mean size (0.08 eV without RPBE)", "signs": "agree"}, "rates": {"about": "By transition-state theory, at kT/h over the highest in free energy of the top and the two sides, with no tunnelling, diffusion or count of equivalent paths. Where two fragments meet, a constant is per site, and is to be multiplied by both coverages. The adsorbate's atoms vibrate harmonically on a rigid slab, with imaginary modes and those under 50 cm⁻¹ raised to that, which understates the entropy of what is loosely bound.", "°C": [200, 300, 400], "forward": {"rev-vdW-DF2_zero_point_change_to_the_top_eV": -0.01, "rev-vdW-DF2_prefactor_over_the_top_at_300_°C_per_s": "2.1e+12", "log10_rate_constant_per_s": {"rev-vdW-DF2": [12.2, 12.3, 12.3], "r²SCAN+rVV10": [11.8, 11.9, 12.0], "optB88-vdW": [12.3, 12.3, 12.3], "RPBE": [12.5, 12.5, 12.5], "range": [0.7, 0.6, 0.5], "range_without_RPBE": [0.5, 0.4, 0.3]}}, "backward": {"rev-vdW-DF2_zero_point_change_to_the_top_eV": 0.0, "rev-vdW-DF2_prefactor_over_the_top_at_300_°C_per_s": "1.0e+12", "log10_rate_constant_per_s": {"rev-vdW-DF2": [5.7, 6.8, 7.6], "r²SCAN+rVV10": [6.0, 7.0, 7.8], "optB88-vdW": [5.6, 6.7, 7.5], "RPBE": [4.3, 5.6, 6.6], "range": [1.7, 1.4, 1.2], "range_without_RPBE": [0.4, 0.3, 0.3]}}}, "in_rev-vdW-DF2": {"apart": {"RuCl3*": "Ru to 4 Al and 1 Ru; Cl to 1 Al (×3)", "RuCl2*": "Ru to 4 Al and 1 Ru; Cl to 1 Al (×2)", "Cl*": "Cl to 1 Al"}, "along_the_path": {"before": {"eV_against_the_top_on_the_structures_mesh": -0.01, "parting_Ru1–Cl4_Å": 2.97, "bonded": "Ru to 4 Al and 1 Ru; Cl to 1 Al (×3)"}, "top": {"eV_against_the_top_on_the_structures_mesh": 0.0, "parting_Ru1–Cl4_Å": 3.19, "bonded": "Ru to 4 Al and 1 Ru; Cl to 1 Al (×3)"}, "after": {"eV_against_the_top_on_the_structures_mesh": -0.44, "parting_Ru1–Cl4_Å": 4.82, "bonded": "Ru to 4 Al and 1 Ru; Cl to 1 Al (×3)"}}, "at_the_top": {"bonds_to_the_slab_Å": {"Ru1–Al(s)": [2.46, 2.61, 2.63, 2.68], "Ru1–Ru(s)": [3.05], "Cl2–Al(s)": [2.31], "Cl3–Al(s)": [2.3], "Cl4–Al(s)": [2.3]}, "own_bonds_Å": {"Ru1–Cl2": 2.38, "Ru1–Cl3": 2.38}, "bader_charge_e": -3.07, "bader_charges_e": {"Ru1": -0.82, "Cl2": -0.71, "Cl3": -0.72, "Cl4": -0.81}, "work_function_eV": {"clean": 3.36, "with_it": 4.6}, "d_band_centre_of_the_bonded_atoms_when_clean_eV": -1.24, "largest_move_of_a_slab_atom_Å": 0.3, "wavenumbers_cm-1": "43i 48 61 71 83 125 168 181 195 231 272 301", "structure_Å": "Ru1 0.00 0.00 1.74; Cl2 0.29 -2.26 2.39; Cl3 -0.35 2.26 2.42; Cl4 3.12 0.26 2.36; Ru(s) 0.11 0.07 -1.31; Al(s) -0.31 2.12 0.12; Al(s) 2.13 0.44 0.29; Al(s) -1.90 -0.33 0.21; Al(s) 0.52 -1.99 0.11"}}, "doubts": ["Some of these results are doubtful; see the notes after them."], "notes_on_the_results": {"doubts": ["RuCl3* is 0.34 eV higher in rev-vdW-DF2 in the lowest pose found with no bond past the usual limit."]}, "run_times": ["a search for a fragment's poses with the learned potential PET-MAD (88 atoms): 345 s on 16 vCPUs (AMD EPYC).", "a search for a step's saddles with the learned potential PET-MAD (88 atoms): 491 s on 16 vCPUs (AMD EPYC).", "rev-vdW-DF2 search for a saddle and its ends in our DFT code, with the learned potential PET-MAD choosing the steps, 3 runs (88 atoms): 132 to 5,251 s each on 16 vCPUs (AMD EPYC).", "rev-vdW-DF2 relaxation of a slab in our DFT code (84 atoms): 28 s on 16 vCPUs (AMD EPYC).", "rev-vdW-DF2 single point on a slab in our DFT code, with a search for lower electronic states, 3 runs (84 to 88 atoms): 19 to 289 s each on 16 vCPUs (AMD EPYC).", "r²SCAN+rVV10 single point on a slab in our DFT code, with a search for lower electronic states, 2 runs (84 to 88 atoms): 89 to 132 s each on 16 vCPUs (AMD EPYC).", "optB88-vdW single point on a slab in our DFT code, with a search for lower electronic states, 2 runs (84 to 88 atoms): 42 to 68 s each on 16 vCPUs (AMD EPYC).", "RPBE single point on a slab in our DFT code, with a search for lower electronic states, 2 runs (84 to 88 atoms): 21 to 54 s each on 16 vCPUs (AMD EPYC).", "searches for saddles and their ends with a learned potential, and not DFT (88 atoms): 10 s on one shared H100.", "rev-vdW-DF2 force constants of an adsorbate by finite differences in our DFT code (88 atoms): 391 s on 16 vCPUs (AMD EPYC)."]}